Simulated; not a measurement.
{"material": "CuZn(110) on ZrO₂(−111) (baddeleyite structure)", "family": "metal films on oxides and halides", "design": {"metal": "CuZn(110)", "substrate": "ZrO2(-111)"}, "interface": "CuZn(110) on ZrO₂(−111) (baddeleyite structure)", "metal_structure": "caesium chloride", "model": "A clean film on a clean face, at 0 K. It is strained to a common cell with at least six of its atoms to a layer, and never to a smaller one or a multiple of that, even where the two lattices match, so it usually meets the face at many different sites. The work of adhesion is the work to part them, or twice the metal's surface energy if that is less. The contact angle follows from it by the Young–Dupré equation.", "method": "r²SCAN+rVV10 with PAW at 450 eV, in the DFT code. The learned potential PET-MAD searched for the face's reconstruction and the film's placing, and DFT relaxed the lowest that it found, with the ceramic's lower half held and the film's outer layers rigid. There is no dipole correction. Each material's crystal and surface energy, and an insulator's band edges, were calculated once beforehand, and aren't among this design's timed runs.", "check_against_measurements": {"summary": "The work of adhesion was compared with published wetting, mostly read at second hand (Harding 1970, Ogino 1973, Li 1992, Gladkikh 2015, and others). Nearly all is of liquid drops, whose works were divided by 0.78, the median ratio of the liquids' measured tensions to the calculated surface energies. On 46 pairs, changes were 0.73 J/m² off, against 0.84 for predicting none, but changes of substrate alone were no better than predicting none, and Fe, Co and Ni on silica came out about 1 J/m² too low. So the least change is supported only for a change of metal. A single contact angle, fitted to all pairs, does better, at 0.60. Pairs that reacted in the laboratory were left out, though some are allowed here, such as Ti on MgO. The angle was not scored, and the height and the barrier are unchecked. Three pairs that were found later, on Y₂O₃ and BaTiO₃, were missed by 0.4 to 0.6 J/m², and leave those figures nearly as they are. Only 16 of the listed crystals were compared, so the rest are unchecked, as are films of Sb, Bi and compounds.", "properties": {"work of adhesion": {"bar": "missed, with an error in a change of 0.73 J/m² where at most 0.45 was allowed, and 73% of signs right where 80% were needed", "least_change_taken_as_resolved": "0.8 J/m²"}}, "failed": {"a work of adhesion's change between two substrates": "an error in a change of 0.68 J/m², against a bar of 0.45 and 0.60 for predicting no change"}}, "warnings": ["The film is perfectly ordered, and none of its elements is let gather at a face. Its contact angle is only formal."], "work_of_adhesion_J_per_m2": 0.82, "work_to_part_J_per_m2": 0.82, "work_to_part_before_sides_relax_J_per_m2": 1.22, "work_to_part_by_PET_MAD_J_per_m2": 0.55, "given_back_as_sides_relax_J_per_m2": {"film": 0.1, "ceramic": 0.31}, "contact_angle_degrees": 120, "metal_surface_energy_J_per_m2": 1.61, "ceramic_surface_energy_mean_of_both_faces_J_per_m2": 1.38, "first_layer_above_highest_ceramic_atom_angstrom": 1.69, "first_layer_to_nearest_ceramic_atom": {"Cu–O": {"least_angstrom": 2.04, "mean_angstrom": 2.67, "film_atoms": 11, "film_atoms_near_the_least": 5, "near_means_within_angstrom": 0.35}, "Cu–Zr": {"least_angstrom": 2.9, "mean_angstrom": 3.25, "film_atoms": 11, "film_atoms_near_the_least": 5, "near_means_within_angstrom": 0.35}, "Zn–O": {"least_angstrom": 2.05, "mean_angstrom": 2.6, "film_atoms": 11, "film_atoms_near_the_least": 5, "near_means_within_angstrom": 0.35}, "Zn–Zr": {"least_angstrom": 2.94, "mean_angstrom": 3.27, "film_atoms": 11, "film_atoms_near_the_least": 5, "near_means_within_angstrom": 0.35}}, "in_the_top_angstrom_of_a_cell_of_the_bare_face": "4 O and 1 Zr", "area_angstrom2": 133.0, "film_principal_strains": [0.0377, -0.0242], "angle_as_laid_between_film_shortest_in_plane_bond_and_face_shortest_repeat_degrees": 44.7, "k_mesh": [3, 3, 1], "electron_barrier_with_HSE06_edges_eV": 1.55, "ceramic_HSE06_gap_on_its_mesh_eV": 5.23, "barrier_range_over_the_middle_atoms_eV": 0.76, "barrier_definition": "The bulk's HSE06 conduction edge, lined up on the electrostatic potential at the slab's middle atoms, less the slab's r²SCAN+rVV10 Fermi level. The range is the span of those atoms' line-ups. That span is between single sites of a thin, relaxed slab, and isn't the mean's error. In 173 test designs the innermost atoms alone moved the mean by at most about 0.25 eV.", "bulk_HSE06_and_r2SCAN_edges_seconds_on_16_CPUs": 103, "crystals": ["ZrO₂ is indexed in P21/c, with a = 5.131 Å, b = 5.232 Å, c = 5.290 Å, β = 99.2°, as DFT relaxed it.", "CuZn is indexed in Pm-3m, with a = 2.906 Å, as DFT relaxed it. It started from the Crystallography Open Database's entry 9008814, which PET-MAD relaxed first."], "structure_relaxed_by_PET_MAD": {"cell_angstrom": [[10.009, 6.566, 0.0], [-10.254, 6.566, 0.0], [0.0, 0.0, 27.785]], "elements": ["O", "O", "O", "O", "O", "O", "O", "O", "O", "Zr", "Zr", "Zr", "O", "O", "O", "Zr", "Zr", "Zr", "Zr", "Zr", "Zr", "O", "O", "O", "Zr", "Zr", "Zr", "O", "O", "O", "O", "O", "O", "O", "O", "O", "O", "O", "O", "O", "O", "O", "O", "O", "O", "Zr", "Zr", "Zr", "O", "O", "O", "Zr", "Zr", "Zr", "Zr", "Zr", "Zr", "O", "O", "O", "Zr", "Zr", "Zr", "O", "O", "O", "O", "O", "O", "O", "O", "O", "O", "O", "O", "O", "O", "O", "O", "O", "O", "Zr", "Zr", "Zr", "O", "O", "O", "Zr", "Zr", "Zr", "Zr", "Zr", "Zr", "O", "O", "O", "Zr", "Zr", "Zr", "O", "O", "O", "O", "O", "O", "O", "O", "O", "Zn", "Zn", "Zn", "Zn", "Zn", "Zn", "Zn", "Zn", "Zn", "Zn", "Zn", "Cu", "Cu", "Cu", "Cu", "Cu", "Cu", "Cu", "Cu", "Cu", "Cu", "Cu", "Zn", "Zn", "Zn", "Zn", "Zn", "Zn", "Zn", "Zn", "Zn", "Zn", "Zn", "Cu", "Cu", "Cu", "Cu", "Cu", "Cu", "Cu", "Cu", "Cu", "Cu", "Cu", "Zn", "Zn", "Zn", "Zn", "Zn", "Zn", "Zn", "Zn", "Zn", "Zn", "Zn", "Cu", "Cu", "Cu", "Cu", "Cu", "Cu", "Cu", "Cu", "Cu", "Cu", "Cu", "Zn", "Zn", "Zn", "Zn", "Zn", "Zn", "Zn", "Zn", "Zn", "Zn", "Zn", "Cu", "Cu", "Cu", "Cu", "Cu", "Cu", "Cu", "Cu", "Cu", "Cu", "Cu"], "positions_angstrom": [[-1.772, 8.137, 5.5], [1.728, 1.572, 5.5], [4.982, 8.137, 5.5], [1.202, 9.013, 5.938], [-5.552, 9.013, 5.938], [-2.052, 2.448, 5.938], [-0.276, 12.367, 6.017], [3.224, 5.801, 6.017], [-3.531, 5.801, 6.017], [3.211, 8.064, 6.373], [-3.543, 8.064, 6.373], [-0.044, 1.498, 6.373], [3.368, 10.199, 6.358], [-3.386, 10.199, 6.358], [0.113, 3.634, 6.358], [1.355, 10.973, 6.643], [4.855, 4.407, 6.643], [-1.899, 4.407, 6.643], [-5.319, 5.115, 6.913], [-2.064, 11.681, 6.913], [1.436, 5.115, 6.913], [-7.284, 6.0, 6.698], [6.225, 6.0, 6.698], [-0.53, 6.0, 6.698], [-0.401, 8.067, 6.938], [-7.156, 8.067, 6.938], [6.354, 8.067, 6.938], [-0.604, 10.236, 7.44], [2.896, 3.671, 7.44], [-3.859, 3.671, 7.44], [1.6, 7.091, 7.634], [-5.155, 7.091, 7.634], [8.354, 7.091, 7.634], [-2.37, 8.015, 7.989], [1.13, 1.45, 7.989], [4.385, 8.015, 7.989], [1.602, 10.656, 8.623], [5.102, 4.09, 8.623], [-1.653, 4.09, 8.623], [-5.605, 4.805, 9.0], [-2.35, 11.371, 9.0], [1.15, 4.805, 9.0], [-0.13, 8.273, 9.226], [-6.884, 8.273, 9.226], [6.625, 8.273, 9.226], [-0.375, 10.483, 9.546], [3.125, 3.917, 9.546], [-3.63, 3.917, 9.546], [-0.157, 12.528, 9.634], [3.343, 5.962, 9.634], [-3.412, 5.962, 9.634], [1.375, 6.855, 9.808], [-5.38, 6.855, 9.808], [8.13, 6.855, 9.808], [-2.111, 7.52, 9.969], [1.389, 0.954, 9.969], [4.644, 7.52, 9.969], [2.683, 8.419, 10.152], [-4.069, 8.421, 10.145], [-0.567, 1.854, 10.144], [2.891, 10.452, 10.228], [-3.863, 10.453, 10.231], [-0.36, 3.883, 10.228], [-7.348, 6.105, 10.581], [6.177, 6.107, 10.582], [-0.592, 6.1, 10.574], [-1.877, 9.555, 10.808], [1.625, 2.986, 10.816], [4.876, 9.544, 10.806], [0.95, 10.326, 11.142], [4.446, 3.76, 11.142], [-2.306, 3.745, 11.132], [-5.15, 6.438, 11.839], [8.372, 6.454, 11.87], [1.6, 6.414, 11.845], [-2.352, 7.267, 12.19], [-9.108, 7.272, 12.21], [4.41, 7.254, 12.184], [3.15, 10.723, 12.369], [-3.611, 10.712, 12.369], [-0.116, 4.134, 12.375], [-7.116, 6.346, 12.73], [6.403, 6.339, 12.739], [-0.376, 6.339, 12.73], [-0.212, 8.388, 12.952], [-6.959, 8.385, 12.965], [6.538, 8.379, 13.027], [-2.17, 9.277, 12.951], [1.336, 2.722, 12.962], [4.574, 9.265, 12.932], [1.168, 9.954, 13.119], [4.659, 3.387, 13.123], [-2.105, 3.392, 13.113], [-0.825, 10.827, 13.289], [2.66, 4.254, 13.291], [-4.105, 4.256, 13.224], [-3.872, 6.309, 13.414], [9.644, 6.322, 13.473], [2.865, 6.34, 13.425], [2.644, 8.526, 13.604], [-4.092, 8.548, 13.67], [-0.63, 1.961, 13.706], [1.407, 11.94, 13.86], [4.865, 5.377, 13.842], [-1.9, 5.357, 13.838], [-5.758, 6.256, 14.38], [7.695, 6.11, 14.378], [0.919, 6.238, 14.371], [4.02, 14.065, 15.964], [1.32, 14.635, 16.017], [0.418, 10.317, 16.184], [-1.331, 15.266, 15.881], [-2.21, 11.029, 15.827], [-3.252, 19.99, 16.237], [-4.214, 15.83, 15.951], [-5.126, 11.583, 15.908], [-6.848, 16.466, 16.098], [2.274, 18.834, 16.282], [-0.492, 19.444, 16.05], [6.03, 15.765, 15.797], [3.081, 16.377, 16.052], [2.064, 12.145, 15.966], [0.473, 16.985, 16.204], [-0.403, 12.845, 16.37], [-1.387, 8.66, 15.999], [-2.372, 17.6, 16.005], [-3.23, 13.458, 16.125], [-5.059, 18.242, 16.042], [-5.996, 14.077, 16.073], [-8.643, 14.711, 16.044], [4.601, 15.976, 18.039], [1.798, 16.588, 18.209], [0.999, 12.385, 18.241], [-1.032, 17.183, 18.141], [-1.919, 13.045, 18.226], [7.284, 15.405, 18.142], [-3.769, 17.816, 18.125], [-4.631, 13.618, 18.137], [3.672, 11.835, 18.06], [-7.388, 14.199, 18.168], [-10.184, 14.856, 18.096], [5.432, 13.603, 18.134], [2.731, 14.199, 18.125], [-8.319, 16.562, 18.171], [-0.066, 14.784, 18.152], [-0.971, 10.704, 18.154], [-1.886, 19.554, 18.191], [-2.82, 15.384, 18.038], [-3.659, 11.236, 17.958], [-5.558, 15.989, 18.21], [-6.341, 11.744, 18.217], [0.764, 18.956, 18.199], [4.191, 14.212, 20.23], [1.417, 14.809, 20.23], [0.574, 10.631, 20.23], [-1.358, 15.406, 20.23], [-2.2, 11.228, 20.23], [-3.289, 20.181, 20.23], [-4.132, 16.003, 20.23], [-4.975, 11.825, 20.23], [-6.906, 16.6, 20.23], [2.26, 18.987, 20.23], [-0.514, 19.584, 20.23], [6.0, 16.003, 20.23], [3.226, 16.6, 20.23], [2.383, 12.422, 20.23], [0.451, 17.196, 20.23], [-0.392, 13.018, 20.23], [-1.235, 8.84, 20.23], [-2.323, 17.793, 20.23], [-3.166, 13.615, 20.23], [-5.098, 18.39, 20.23], [-5.94, 14.212, 20.23], [-8.715, 14.809, 20.23], [4.613, 16.301, 22.285], [1.838, 16.898, 22.285], [0.995, 12.72, 22.285], [-0.936, 17.495, 22.285], [-1.779, 13.317, 22.285], [7.387, 15.704, 22.285], [-3.71, 18.092, 22.285], [-4.553, 13.914, 22.285], [3.77, 12.123, 22.285], [-7.328, 14.511, 22.285], [-10.102, 15.108, 22.285], [5.578, 13.914, 22.285], [2.804, 14.511, 22.285], [-8.293, 16.898, 22.285], [0.03, 15.108, 22.285], [-0.813, 10.929, 22.285], [-1.902, 19.882, 22.285], [-2.745, 15.704, 22.285], [-3.588, 11.526, 22.285], [-5.519, 16.301, 22.285], [-6.362, 12.123, 22.285], [0.873, 19.286, 22.285]]}, "structure_relaxed_by_DFT": {"cell_angstrom": [[10.009, 6.566, 0.0], [-10.254, 6.566, 0.0], [0.0, 0.0, 27.785]], "elements": ["O", "O", "O", "O", "O", "O", "O", "O", "O", "Zr", "Zr", "Zr", "O", "O", "O", "Zr", "Zr", "Zr", "Zr", "Zr", "Zr", "O", "O", "O", "Zr", "Zr", "Zr", "O", "O", "O", "O", "O", "O", "O", "O", "O", "O", "O", "O", "O", "O", "O", "O", "O", "O", "Zr", "Zr", "Zr", "O", "O", "O", "Zr", "Zr", "Zr", "Zr", "Zr", "Zr", "O", "O", "O", "Zr", "Zr", "Zr", "O", "O", "O", "O", "O", "O", "O", "O", "O", "O", "O", "O", "O", "O", "O", "O", "O", "O", "Zr", "Zr", "Zr", "O", "O", "O", "Zr", "Zr", "Zr", "Zr", "Zr", "Zr", "O", "O", "O", "Zr", "Zr", "Zr", "O", "O", "O", "O", "O", "O", "O", "O", "O", "Zn", "Zn", "Zn", "Zn", "Zn", "Zn", "Zn", "Zn", "Zn", "Zn", "Zn", "Cu", "Cu", "Cu", "Cu", "Cu", "Cu", "Cu", "Cu", "Cu", "Cu", "Cu", "Zn", "Zn", "Zn", "Zn", "Zn", "Zn", "Zn", "Zn", "Zn", "Zn", "Zn", "Cu", "Cu", "Cu", "Cu", "Cu", "Cu", "Cu", "Cu", "Cu", "Cu", "Cu", "Zn", "Zn", "Zn", "Zn", "Zn", "Zn", "Zn", "Zn", "Zn", "Zn", "Zn", "Cu", "Cu", "Cu", "Cu", "Cu", "Cu", "Cu", "Cu", "Cu", "Cu", "Cu", "Zn", "Zn", "Zn", "Zn", "Zn", "Zn", "Zn", "Zn", "Zn", "Zn", "Zn", "Cu", "Cu", "Cu", "Cu", "Cu", "Cu", "Cu", "Cu", "Cu", "Cu", "Cu"], "positions_angstrom": [[-1.772, 8.137, 5.5], [1.728, 1.572, 5.5], [4.982, 8.137, 5.5], [1.202, 9.013, 5.938], [-5.552, 9.013, 5.938], [-2.052, 2.448, 5.938], [-0.276, 12.367, 6.017], [3.224, 5.801, 6.017], [-3.531, 5.801, 6.017], [3.211, 8.064, 6.373], [-3.543, 8.064, 6.373], [-0.044, 1.498, 6.373], [3.368, 10.199, 6.358], [-3.386, 10.199, 6.358], [0.113, 3.634, 6.358], [1.355, 10.973, 6.643], [4.855, 4.407, 6.643], [-1.899, 4.407, 6.643], [-5.319, 5.115, 6.913], [-2.064, 11.681, 6.913], [1.436, 5.115, 6.913], [-7.284, 6.0, 6.698], [6.225, 6.0, 6.698], [-0.53, 6.0, 6.698], [-0.401, 8.067, 6.938], [-7.156, 8.067, 6.938], [6.354, 8.067, 6.938], [-0.604, 10.236, 7.44], [2.896, 3.671, 7.44], [-3.859, 3.671, 7.44], [1.6, 7.091, 7.634], [-5.155, 7.091, 7.634], [8.354, 7.091, 7.634], [-2.37, 8.015, 7.989], [1.13, 1.45, 7.989], [4.385, 8.015, 7.989], [1.602, 10.656, 8.623], [5.102, 4.09, 8.623], [-1.653, 4.09, 8.623], [-5.605, 4.805, 9.0], [-2.35, 11.371, 9.0], [1.15, 4.805, 9.0], [-0.13, 8.273, 9.226], [-6.884, 8.273, 9.226], [6.625, 8.273, 9.226], [-0.375, 10.483, 9.546], [3.125, 3.917, 9.546], [-3.63, 3.917, 9.546], [-0.157, 12.528, 9.634], [3.343, 5.962, 9.634], [-3.412, 5.962, 9.634], [1.375, 6.855, 9.808], [-5.38, 6.855, 9.808], [8.13, 6.855, 9.808], [-2.111, 7.52, 9.969], [1.389, 0.954, 9.969], [4.644, 7.52, 9.969], [2.677, 8.421, 10.131], [-4.078, 8.421, 10.125], [-0.573, 1.856, 10.119], [2.888, 10.455, 10.239], [-3.865, 10.451, 10.242], [-0.36, 3.883, 10.238], [-7.356, 6.103, 10.562], [6.17, 6.1, 10.554], [-0.6, 6.094, 10.55], [-1.885, 9.552, 10.78], [1.617, 2.988, 10.786], [4.868, 9.546, 10.781], [0.948, 10.32, 11.122], [4.443, 3.76, 11.133], [-2.314, 3.739, 11.119], [-5.153, 6.421, 11.809], [8.366, 6.452, 11.835], [1.596, 6.389, 11.809], [-2.353, 7.262, 12.17], [-9.107, 7.282, 12.193], [4.415, 7.243, 12.159], [3.148, 10.715, 12.36], [-3.608, 10.702, 12.357], [-0.12, 4.116, 12.364], [-7.115, 6.343, 12.733], [6.408, 6.331, 12.729], [-0.37, 6.33, 12.727], [-0.204, 8.38, 12.905], [-6.948, 8.385, 12.918], [6.54, 8.368, 12.982], [-2.161, 9.267, 12.957], [1.34, 2.719, 12.968], [4.573, 9.254, 12.925], [1.175, 9.938, 13.108], [4.676, 3.368, 13.127], [-2.103, 3.371, 13.107], [-0.828, 10.824, 13.228], [2.661, 4.245, 13.266], [-4.12, 4.245, 13.204], [-3.863, 6.293, 13.383], [9.66, 6.299, 13.437], [2.871, 6.322, 13.396], [2.642, 8.502, 13.557], [-4.08, 8.54, 13.656], [-0.639, 1.948, 13.692], [1.391, 11.934, 13.816], [4.87, 5.37, 13.824], [-1.912, 5.34, 13.813], [-5.756, 6.28, 14.351], [7.696, 6.098, 14.354], [0.913, 6.219, 14.331], [4.018, 14.138, 15.927], [1.325, 14.709, 16.003], [0.425, 10.453, 16.14], [-1.328, 15.323, 15.886], [-2.236, 11.112, 15.845], [-3.228, 20.082, 16.204], [-4.208, 15.916, 15.977], [-5.147, 11.695, 15.906], [-6.828, 16.535, 16.095], [2.257, 18.916, 16.264], [-0.468, 19.554, 16.046], [5.975, 15.849, 15.881], [3.092, 16.462, 16.089], [2.129, 12.254, 16.042], [0.48, 17.072, 16.174], [-0.396, 12.918, 16.327], [-1.356, 8.766, 16.01], [-2.344, 17.7, 15.947], [-3.237, 13.553, 16.063], [-5.068, 18.35, 16.028], [-6.002, 14.162, 16.082], [-8.648, 14.845, 16.052], [4.563, 15.952, 18.05], [1.762, 16.562, 18.182], [0.956, 12.368, 18.216], [-1.062, 17.158, 18.08], [-1.944, 13.015, 18.167], [7.275, 15.379, 18.121], [-3.784, 17.789, 18.063], [-4.65, 13.579, 18.086], [3.689, 11.82, 18.052], [-7.425, 14.19, 18.139], [-10.201, 14.848, 18.07], [5.43, 13.593, 18.086], [2.705, 14.169, 18.076], [-8.332, 16.568, 18.134], [-0.093, 14.771, 18.123], [-0.997, 10.666, 18.117], [-1.911, 19.52, 18.159], [-2.852, 15.351, 18.054], [-3.689, 11.198, 17.955], [-5.575, 15.942, 18.189], [-6.378, 11.715, 18.177], [0.744, 18.935, 18.166], [4.175, 14.212, 20.179], [1.4, 14.808, 20.179], [0.557, 10.63, 20.179], [-1.374, 15.405, 20.179], [-2.217, 11.227, 20.179], [-3.306, 20.18, 20.179], [-4.149, 16.002, 20.179], [-4.992, 11.824, 20.179], [-6.923, 16.599, 20.179], [2.243, 18.987, 20.179], [-0.531, 19.584, 20.179], [5.983, 16.002, 20.179], [3.209, 16.599, 20.179], [2.366, 12.421, 20.179], [0.435, 17.196, 20.179], [-0.408, 13.018, 20.179], [-1.252, 8.84, 20.179], [-2.34, 17.793, 20.179], [-3.183, 13.615, 20.179], [-5.114, 18.39, 20.179], [-5.957, 14.212, 20.179], [-8.732, 14.808, 20.179], [4.596, 16.301, 22.234], [1.822, 16.898, 22.234], [0.979, 12.719, 22.234], [-0.953, 17.494, 22.234], [-1.796, 13.316, 22.234], [7.37, 15.704, 22.234], [-3.727, 18.091, 22.234], [-4.57, 13.913, 22.234], [3.753, 12.122, 22.234], [-7.344, 14.51, 22.234], [-10.119, 15.107, 22.234], [5.562, 13.913, 22.234], [2.788, 14.51, 22.234], [-8.31, 16.898, 22.234], [0.013, 15.107, 22.234], [-0.83, 10.929, 22.234], [-1.918, 19.882, 22.234], [-2.761, 15.704, 22.234], [-3.604, 11.526, 22.234], [-5.536, 16.301, 22.234], [-6.379, 12.123, 22.234], [0.856, 19.285, 22.234]]}, "run_times": ["search of a film's placings with PET-MAD (196 atoms): 154 s on 16 vCPUs (Intel Xeon).", "r²SCAN+rVV10 relaxation of a slab (196 atoms): 471 s on 60 vCPUs (AMD EPYC).", "r²SCAN+rVV10 relaxation of a slab, 4 runs (88 to 108 atoms): 116 to 878 s each on 16 vCPUs (AMD EPYC, Intel Xeon).", "r²SCAN+rVV10 levels of a slab (196 atoms): 171 s on 60 vCPUs (Intel Xeon)."]}